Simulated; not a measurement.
{"formula": "YCo3ZnB", "space_group": "P6/mmm", "property": "orbital make-up of the electronic states", "method": {"name": "r²SCAN, with Löwdin's projections of the states", "program": "our DFT code", "known_error": "In our tests on 61 crystals, our DFT code and VASP agreed within 0.05 eV on a centre and 1 point on a share nine times in ten, but another choice of orbitals often changes a share by 10 to 60% of itself, and typically moves a centre by 0.1 eV, or by 0.3 for an early metal's d and 0.7 for a metal's p."}, "notes": ["Our DFT code projects the states on free atoms' orbitals, made orthogonal by Löwdin's method, and our own script averages over energy, so counts and shares are approximate.", "A shell's centre is the mean energy of the middle 80% of its filled states, over all its element's atoms, and its marks are the means around their 10% and 90% points. Its count includes its share of the bonds, so a formally empty shell has one too.", "In our tests against measurement (in arXiv:1505.05245 and arXiv:2007.11150), r²SCAN put the d states of Zn and Cd 1.6 to 3.2 eV too high.", "Energies are from the Fermi level, and states are counted down to −12 eV, or −17 for Y 4d, Zn 3d and B 2p. A shell may have gaps between its marks, so its centre is a mean and needn't be a level. Weight in a distant band can pull a mark far out, and the centre too.", "Densities of states are of both spins, and are converged to about 5%, except beside narrow peaks and in dips. Those at the Fermi level are averaged over about 0.1 eV, so beside a steep edge they take in its tail.", "The rest of the states lies in shells that aren't named, such as most elements' outer s, or in no orbital, as between the atoms. Most metals' empty p shells aren't projected on, so their neighbours' counts and shares take in part of that weight.", "The d shell of Y is wide enough to take in part of the neighbours' states, so its weight in the filled states and at the Fermi level can be too high.", "The remaining notes are on the crystal's structure and ground state.", "r²SCAN puts the magnetic metals Cr, Fe and Co too low in energy beside many of their compounds, so one that has been made can seem unstable, most of all where that element is among its competing phases.", "r²SCAN can give a metal moments that are too large, or that the real one lacks, and can choose the wrong order."], "caution": "The crystal's structure or ground state is in some doubt; see the notes after the results.", "structure": {"cell": {"a": 5.078, "c": 6.832}, "sites": [["Y", "1a", 0, 0, 0], ["Y", "1b", 0, 0, 0.5], ["Co", "6i", 0.5, 0, 0.2952], ["Zn", "2c", "1/3", "2/3", 0], ["B", "2d", "1/3", "2/3", 0.5]], "relaxed_in": "r²SCAN", "starting_structure": "a calculated one, made by putting other elements into a structure from the Materials Project or the Crystallography Open Database and relaxing it with the learned potential PET-OMat"}, "values": {"filled_shells": {"Y 4d": {"electrons_per_atom": 2.3, "centre_eV": -2.61, "lower_mark_eV": -6.6, "upper_mark_eV": -0.6}, "Co 3d": {"electrons_per_atom": 7.9, "centre_eV": -2.08, "lower_mark_eV": -4.1, "upper_mark_eV": -0.7}, "Zn 3d": {"electrons_per_atom": 9.9, "centre_eV": -7.36, "lower_mark_eV": -7.6, "upper_mark_eV": -6.9}, "B 2p": {"electrons_per_atom": 2.7, "centre_eV": -4.09, "lower_mark_eV": -6.2, "upper_mark_eV": -1.5}}, "states_at_the_fermi_level_per_eV_per_atom": 0.6, "mean_states_per_eV_per_atom_in_ranges_from_the_fermi_level": {"−1.5 to 0 eV": 1.04, "−0.3 to 0 eV": 0.56, "0 to 0.3 eV": 0.63, "0 to 1.5 eV": 0.57}, "shares_at_the_fermi_level_percent": {"Co 3d": 68, "Y 4d": 10, "B 2p": 6, "the rest": 15}, "states_at_the_fermi_level_per_eV_per_atom_of_its_element": {"Y 4d": 0.37, "Co 3d": 0.82, "Zn 3d": 0.014, "B 2p": 0.22}}, "ground_state": {"method": "r²SCAN", "program": "our DFT code", "energy_above_hull_meV_per_atom": 48, "magnetic_order": "ferromagnetic", "kind_of_order_is_decided_in_this_method": false}, "notes_on_the_results": {"notes": ["Within 1.5 eV of the Fermi level the density of states, per eV and atom and averaged over about 0.1 eV, is highest (1.66) at the lower end of that range. Within 1.5 eV of the Fermi level it is lowest (0.48) at +0.70 eV.", "The remaining notes are on the crystal's structure and ground state.", "The magnetic order is undecided, since the lowest states are too close to rank with confidence."]}, "run_times": {"this_property": ["Our DFT code, r²SCAN single point with density of states (12 atoms, 320 k-points, 2,250-point k-mesh for the density of states, spin-polarised): 43 s on 16 vCPUs (AMD EPYC)."]}}